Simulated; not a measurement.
{"formula": "La3CoGa2", "space_group": "C2/c", "property": "Bader charges", "method": {"name": "r²SCAN, with Bader's analysis of the density", "program": "our DFT code", "known_error": "In our tests on over 100 crystals, our DFT code's and VASP's mean charges of an element differed by 0.01 e in the median, and by about 0.3 e at most, in perchlorates, where our DFT code's match a calculation with all the electrons."}, "notes": ["Sites are numbered by element in the order of the structure's list, and are given only where an element's atoms differ by 0.05 e or more.", "A Bader charge is not an oxidation state: in a salt it's usually smaller, and in an alloy it also counts how the atoms share the space.", "Our own script averages the atoms' charges, and gives any maximum of the density on a bond between two like atoms of a non-metal or metalloid to those atoms.", "Electrons between the atoms, as in an electride, count as an atom's unless the density has a maximum there.", "The remaining notes are on the crystal's structure and ground state.", "r²SCAN puts the magnetic metals Cr, Fe and Co too low in energy beside many of their compounds, so one that has been made can seem unstable, most of all where that element is among its competing phases."], "caution": "The crystal's structure or ground state is in some doubt; see the notes after the results.", "values": {"mean_charges_e": {"La": 1.08, "Co": -1.06, "Ga": -1.09}, "charges_of_unlike_sites_e": {"La1": 0.95, "La2": 1.14}, "mean_basin_volumes_Å3": {"La": 26.4, "Co": 21.0, "Ga": 27.3}}, "structure": {"cell": {"a": 10.157, "b": 9.672, "c": 6.507, "beta": 104.55}, "sites": [["La", "4e", 0, 0.065, 0.25], ["La", "8f", 0.1538, 0.3785, 1.0641], ["Co", "4e", 0, 0.8324, 0.25], ["Ga", "8f", 0.1552, 0.2941, 0.579]], "relaxed_in": "r²SCAN", "starting_structure": "a calculated one from the Alexandria database"}, "ground_state": {"method": "r²SCAN", "program": "our DFT code", "energy_above_hull_meV_per_atom": 53, "magnetic_order": "none"}, "notes_on_the_results": {"notes": ["The remaining notes are on the crystal's structure and ground state.", "The crystal's relaxation moved far from the starting structure."]}, "run_times": {"this_property": ["Our DFT code, r²SCAN single point with Bader charges (12 atoms, 288 k-points): 3.9 min on 4 vCPUs (Intel Xeon)."]}}